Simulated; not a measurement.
{"material": "amorphous La₄₂Zr₃₉Hf₁₉ oxide", "family": "amorphous high-κ oxides", "design": {"base": "La", "second": "Hf", "second_percent": 19, "third": "Zr", "third_percent": 39, "fourth": null, "fourth_percent": 0, "nitrogen": 0}, "nominal_atomic_percent": {"Hf": 6.81, "La": 15.05, "O": 64.16, "Zr": 13.98}, "method": "One cell of this glass, which learned potentials quenched from the melt and DFT then relaxed. One cell's values scatter about the glass's. Springs kept the hot anions from pairing. So fast a quench leaves more disorder than a real glass has, and the composition may really crystallise or unmix. VASP then calculated the cells in r²SCAN+rVV10 at one k-point, without spin. A cell counts as relaxed if no force is over 0.15 eV/Å. A learned potential proposes how the ions follow a strain or a field, and directions in which it slides are pinned. That can leave one cell's modulus a fifth too high. The moduli are Voigt's averages, an upper bound. Neighbours are counted within 1.32 times the cation's usual distance to its three nearest anions, and their means are over the cations. The mean bond length averages each kind of bond's median. The formation energy is from the elements' crystals and molecules, whose runs had their own cutoff and k-meshes, with no correction. The electrons' responses are plain r²SCAN's. The spectrum is of independent electrons on a finer mesh, with the empty bands raised by HSE06's shift. Tauc's line is fitted where α is 30,000 to 200,000 per cm, and no gap is given where it ends well below the cells' lowest transitions. The index is at 633 nm, from ε∞ in a finite field, with that spectrum's dispersion.", "check_against_measurements": {"summary": "Against measurements on dense films and bulk glasses of oxides and oxynitrides, this method's mean error, and its root-mean-square error in a change, were: density 1% low and 5% (45 cases); Young's modulus 18% low and 21% (29 cases); index 1% high and 3% (34 cases); dielectric constant κ 3% low and 37% (76 cases); Tauc gap 13% low and 23% (31 cases, and 1 with no value). Over amorphous materials of all sorts, they were 1% high and 2% for 50 bond lengths, and 1% high and 13% for 53 coordination numbers. No formation energy or thermal conductivity was compared.", "properties": {"density": {"bar": "met", "least_change_taken_as_resolved": "12%"}, "Young's modulus": {"bar": "missed, with an error in a change of 21% (23% among films), against a bar of 11% and 64% for predicting no change", "least_change_taken_as_resolved": "26%"}, "refractive index": {"bar": "missed, with an error in a change of 4.1% among films, against a bar of 3.5% and 19% for predicting no change", "least_change_taken_as_resolved": "7%"}, "dielectric constant κ": {"bar": "missed, with an error in a change of 37% (45% among films), against a bar of 15% and 90% for predicting no change", "least_change_taken_as_resolved": "57%"}, "Tauc gap": {"bar": "missed, with an error in a change of 23%, against a bar of 9% and 39% for predicting no change", "least_change_taken_as_resolved": "26%"}, "mean bond length": {"bar": "missed, with an error in a change of 2.7% among films, against a bar of 2% and 22% for predicting no change", "least_change_taken_as_resolved": "4%"}, "mean coordination number": {"bar": "missed, with an error in a change of 13% (15% among films), against a bar of 10% and 69% for predicting no change", "least_change_taken_as_resolved": "17%"}}}, "known_limit": "In the comparison with measurements, five of nine films with much La or Zr had a calculated κ of 1.6 to 1.8 times the measured one, though two of LaLuO₃ had a third too little. So a rise in κ that comes from adding either may not be real.", "atoms_in_the_cell": {"Hf": 7, "La": 16, "O": 66, "Zr": 14}, "density_g_per_cm3": 6.555, "youngs_modulus_gpa": 97.948, "mean_coordination": 6.541, "mean_bond_length_angstrom": 2.288, "formation_energy_ev_per_atom": -3.706, "static_dielectric_constant": 24.743, "refractive_index": 2.115, "tauc_gap_ev": 5.193, "bulk_modulus_gpa": 92.356, "shear_modulus_gpa": 37.011, "electronic_dielectric_constant": 4.33, "hse06_gap_between_levels_at_gamma_ev": 4.844, "failures": [], "structure_from_the_learned_potential": {"cubic_cell_side_angstrom": 11.372, "positions_angstrom": {"Hf": [[2.814, 2.982, 2.258], [0.656, 1.728, 8.06], [2.901, 4.341, 5.996], [10.131, 1.114, 1.62], [6.354, 0.816, 3.328], [8.406, 2.89, 4.191], [6.055, 7.784, 6.768]], "La": [[11.179, 9.896, 6.163], [6.053, 3.118, 0.758], [7.887, 11.325, 7.486], [0.459, 1.958, 4.622], [9.552, 7.882, 8.9], [3.993, 6.555, 0.647], [3.931, 2.067, 9.084], [5.653, 5.143, 3.943], [1.555, 6.522, 3.608], [1.647, 9.369, 10.116], [6.498, 3.574, 7.192], [9.06, 6.9, 4.485], [10.096, 4.605, 7.02], [4.254, 10.7, 0.684], [3.685, 10.077, 7.155], [1.588, 10.425, 2.888]], "O": [[7.309, 1.593, 5.256], [4.786, 3.323, 5.431], [0.244, 5.895, 8.654], [5.235, 11.143, 4.699], [6.718, 2.957, 2.961], [10.852, 1.477, 11.07], [4.189, 4.328, 1.957], [2.596, 2.8, 4.328], [10.495, 2.869, 8.53], [0.905, 5.284, 5.65], [1.881, 10.937, 0.513], [6.392, 9.165, 0.317], [11.101, 0.736, 6.631], [6.199, 0.594, 1.199], [4.489, 10.547, 9.608], [7.873, 3.956, 11.03], [9.292, 9.274, 4.958], [7.268, 7.642, 8.534], [1.544, 3.534, 0.615], [6.252, 5.601, 0.718], [3.476, 5.624, 4.53], [10.953, 8.518, 10.691], [5.452, 6.913, 10.158], [10.024, 3.03, 5.344], [1.37, 8.844, 7.804], [6.151, 9.776, 7.459], [8.344, 4.926, 8.527], [0.95, 1.464, 2.043], [3.584, 1.855, 0.238], [1.631, 2.754, 6.717], [10.769, 11.247, 3.461], [7.54, 10.426, 9.729], [0.666, 6.117, 0.51], [6.94, 10.133, 3.032], [4.448, 8.008, 8.206], [2.903, 5.606, 10.133], [4.458, 8.532, 5.595], [4.337, 1.497, 2.962], [6.876, 7.748, 4.949], [3.394, 8.58, 11.28], [7.71, 5.894, 2.933], [10.258, 7.063, 6.705], [5.417, 7.426, 2.565], [10.536, 4.167, 10.983], [10.577, 6.045, 2.65], [7.817, 4.492, 5.327], [8.461, 0.87, 3.018], [1.27, 4.262, 2.939], [3.923, 3.902, 7.765], [9.473, 10.538, 1.158], [1.706, 2.937, 9.536], [2.796, 6.06, 7.227], [8.962, 8.225, 2.352], [4.335, 1.012, 7.108], [5.69, 5.825, 6.981], [2.27, 0.087, 5.105], [5.642, 4.329, 9.529], [9.644, 9.896, 7.86], [0.58, 8.482, 2.188], [3.747, 9.602, 2.753], [8.554, 6.943, 11.233], [8.458, 1.451, 0.25], [9.907, 2.968, 2.52], [1.749, 0.431, 9.228], [1.093, 8.097, 5.176], [7.779, 1.976, 8.69]], "Zr": [[7.238, 7.178, 1.535], [1.043, 6.97, 6.932], [1.497, 1.51, 11.239], [10.62, 7.593, 1.057], [4.284, 5.842, 8.635], [9.0, 10.135, 3.239], [5.309, 9.051, 3.879], [7.676, 10.868, 0.257], [1.004, 4.815, 10.185], [9.143, 2.733, 10.124], [3.902, 1.374, 5.103], [7.198, 5.649, 10.082], [5.845, 8.974, 9.58], [11.149, 4.388, 1.616]]}}, "structure_relaxed_by_dft": {"cubic_cell_side_angstrom": 11.372, "positions_angstrom": {"Hf": [[2.814, 2.976, 2.255], [0.68, 1.734, 8.061], [2.902, 4.344, 5.99], [10.128, 1.118, 1.613], [6.349, 0.838, 3.332], [8.407, 2.906, 4.175], [6.03, 7.774, 6.77]], "La": [[11.182, 9.901, 6.165], [6.031, 3.118, 0.741], [7.875, 11.317, 7.479], [0.453, 1.967, 4.615], [9.544, 7.88, 8.893], [3.999, 6.548, 0.657], [3.951, 2.083, 9.106], [5.665, 5.154, 3.933], [1.556, 6.516, 3.599], [1.646, 9.36, 10.12], [6.482, 3.557, 7.174], [9.072, 6.922, 4.487], [10.076, 4.594, 7.024], [4.268, 10.701, 0.678], [3.697, 10.096, 7.17], [1.592, 10.415, 2.886]], "O": [[7.293, 1.598, 5.236], [4.777, 3.335, 5.425], [0.248, 5.89, 8.647], [5.219, 11.147, 4.701], [6.723, 2.971, 2.946], [10.86, 1.477, 11.074], [4.185, 4.337, 1.951], [2.597, 2.803, 4.32], [10.528, 2.883, 8.547], [0.91, 5.271, 5.646], [1.901, 10.927, 0.516], [6.402, 9.158, 0.32], [11.109, 0.742, 6.641], [6.208, 0.611, 1.19], [4.496, 10.555, 9.609], [7.877, 3.963, 11.06], [9.281, 9.302, 4.952], [7.254, 7.631, 8.535], [1.54, 3.531, 0.609], [6.251, 5.613, 0.727], [3.476, 5.639, 4.526], [10.956, 8.492, 10.68], [5.449, 6.879, 10.147], [10.006, 3.009, 5.361], [1.359, 8.837, 7.8], [6.14, 9.756, 7.457], [8.349, 4.897, 8.557], [0.988, 1.46, 2.043], [3.591, 1.854, 0.241], [1.656, 2.751, 6.712], [10.765, 11.267, 3.449], [7.513, 10.426, 9.714], [0.664, 6.106, 0.52], [6.928, 10.156, 3.045], [4.436, 7.999, 8.214], [2.891, 5.607, 10.142], [4.448, 8.537, 5.601], [4.337, 1.506, 2.961], [6.86, 7.739, 4.951], [3.436, 8.576, 11.243], [7.731, 5.903, 2.927], [10.245, 7.045, 6.698], [5.422, 7.432, 2.565], [10.529, 4.166, 10.999], [10.57, 6.046, 2.66], [7.822, 4.499, 5.325], [8.456, 0.88, 3.012], [1.27, 4.256, 2.935], [3.92, 3.903, 7.764], [9.473, 10.546, 1.149], [1.723, 2.93, 9.542], [2.799, 6.064, 7.22], [8.957, 8.239, 2.347], [4.36, 1.03, 7.11], [5.688, 5.813, 7.004], [2.269, 0.084, 5.122], [5.631, 4.28, 9.557], [9.622, 9.887, 7.846], [0.576, 8.481, 2.187], [3.75, 9.598, 2.747], [8.549, 6.944, 11.225], [8.466, 1.453, 0.244], [9.927, 2.955, 2.548], [1.756, 0.422, 9.227], [1.063, 8.084, 5.164], [7.793, 1.977, 8.676]], "Zr": [[7.243, 7.194, 1.532], [1.039, 6.957, 6.926], [1.503, 1.501, 11.238], [10.613, 7.59, 1.059], [4.269, 5.827, 8.641], [8.991, 10.153, 3.229], [5.309, 9.058, 3.887], [7.68, 10.879, 0.235], [1.0, 4.806, 10.194], [9.143, 2.754, 10.117], [3.892, 1.375, 5.111], [7.194, 5.634, 10.092], [5.828, 8.956, 9.588], [11.141, 4.393, 1.621]]}}, "run_times": ["melt and quench on the learned potential PET-MAD-S 1.6 (with VASP's single points, to correct its pressure), 6 runs (98 to 103 atoms): 4,876 to 12,892 s each on 4 vCPUs (AMD EPYC, Intel Xeon).", "r²SCAN+rVV10 relaxation in VASP, 6 runs (98 to 103 atoms): 380 to 9,905 s each on 16 vCPUs (AMD EPYC, Intel Xeon).", "r²SCAN response to a field in VASP, 4 runs (98 to 103 atoms): 3,313 to 6,340 s each on 16 vCPUs (AMD EPYC).", "r²SCAN+rVV10 force constants in VASP, 4 runs (98 to 103 atoms): 994 to 3,638 s each on 16 vCPUs (AMD EPYC, Intel Xeon).", "r²SCAN+rVV10 elastic constants in VASP, 6 runs (98 to 103 atoms): 1,100 to 2,341 s each on 16 vCPUs (AMD EPYC, Intel Xeon).", "HSE06 levels in VASP, 4 runs (98 to 103 atoms): 340 to 628 s each on 16 vCPUs (AMD EPYC, Intel Xeon).", "r²SCAN optical spectrum in VASP, 4 runs (98 to 103 atoms): 1,002 to 1,281 s each on 16 vCPUs (AMD EPYC, Intel Xeon)."]}